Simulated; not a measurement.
{"formula": "Mn3Si", "space_group": "I4/mmm", "property": "orbital make-up of the electronic states", "method": {"name": "r²SCAN, with Löwdin's projections of the states", "program": "our DFT code", "known_error": "In our tests on 61 crystals, our DFT code and VASP agreed within 0.05 eV on a centre and 1 point on a share nine times in ten, but another choice of orbitals often changes a share by 10 to 60% of itself, and typically moves a centre by 0.1 eV, or by 0.3 for an early metal's d and 0.7 for a metal's p."}, "notes": ["Our DFT code projects the states on free atoms' orbitals, made orthogonal by Löwdin's method, and our own script averages over energy, so counts and shares are approximate.", "A shell's centre is the mean energy of the middle 80% of its filled states, over all its element's atoms, and its marks are the means around their 10% and 90% points. Its count includes its share of the bonds, so a formally empty shell has one too.", "Energies are from the Fermi level, and states are counted down to −12 eV, or −17 for Si 3p. A shell may have gaps between its marks, so its centre is a mean and needn't be a level. Weight in a distant band can pull a mark far out, and the centre too.", "Densities of states are of both spins, and are converged to about 5%, except beside narrow peaks and in dips. Those at the Fermi level are averaged over about 0.1 eV, so beside a steep edge they take in its tail.", "The rest of the states lies in shells that aren't named, such as most elements' outer s, or in no orbital, as between the atoms. Most metals' empty p shells aren't projected on, so their neighbours' counts and shares take in part of that weight.", "The remaining notes are on the crystal's structure and ground state.", "r²SCAN can give a metal moments that are too large, or that the real one lacks, and can choose the wrong order.", "r²SCAN's large moments on Mn made several metals' volumes over 5% too large in our tests."], "caution": "The crystal's structure or ground state is in some doubt; see the notes after the results.", "structure": {"cell": {"a": 3.692, "c": 7.059}, "sites": [["Mn", "2a", 0, 0, 0], ["Mn", "4d", 0, 0.5, 0.25], ["Si", "2b", 0, 0, 0.5]], "relaxed_in": "r²SCAN", "starting_structure": "a calculated one from the Alexandria database"}, "values": {"filled_shells": {"Mn 3d": {"electrons_per_atom": 5.8, "centre_eV": -2.69, "lower_mark_eV": -4.8, "upper_mark_eV": -0.9}, "Si 3p": {"electrons_per_atom": 3.3, "centre_eV": -4.37, "lower_mark_eV": -6.5, "upper_mark_eV": -1.4}}, "states_at_the_fermi_level_per_eV_per_atom": 0.4, "mean_states_per_eV_per_atom_in_ranges_from_the_fermi_level": {"−1.5 to 0 eV": 0.74, "−0.3 to 0 eV": 0.51, "0 to 0.3 eV": 0.36, "0 to 1.5 eV": 0.81}, "shares_at_the_fermi_level_percent": {"Mn 3d": 87, "Si 3p": 4, "the rest": 8}, "states_at_the_fermi_level_per_eV_per_atom_of_its_element": {"Mn 3d": 0.47, "Si 3p": 0.07}}, "ground_state": {"method": "r²SCAN", "program": "our DFT code", "energy_above_hull_meV_per_atom": 0, "magnetic_order": "ferrimagnetic"}, "notes_on_the_results": {"notes": ["Within 1.5 eV of the Fermi level the density of states, per eV and atom and averaged over about 0.1 eV, is highest (1.66) at the upper end of that range. Within 1.5 eV of the Fermi level it is lowest (0.36) at +0.15 eV.", "The remaining notes are on the crystal's structure and ground state.", "The crystal's relaxation moved far from the starting structure.", "The crystal's relaxation began in space group Immm with 4 atoms in the primitive cell, and ended within 0.03 Å of the higher symmetry of space group I4/mmm."]}, "run_times": {"this_property": ["Our DFT code, r²SCAN single point with density of states (4 atoms, 11×11×11 k-mesh, 20×20×20 k-mesh for the density of states, spin-polarised): 20 s on 16 vCPUs (AMD EPYC)."]}}